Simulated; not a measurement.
{"formula": "BaPt2P2", "space_group": "P4/nmm", "property": "band gap", "method": {"name": "HSE06, without phonons or spin–orbit coupling", "program": "dft", "known_error": "In our tests HSE06 closed several narrow gaps, of up to 0.3 eV, and an optical one of 0.75 eV. A zero can also be false where the real crystal has a lower symmetry."}, "caution": "The crystal's structure or ground state is in some doubt; see the notes after the results.", "structure": {"origin_choice": 2, "cell": {"a": 4.449, "c": 10.446}, "sites": [["Ba", "2c", 0.25, 0.25, 0.2558], ["Pt", "2a", 0.75, 0.25, 0], ["Pt", "2c", 0.25, 0.25, 0.5804], ["P", "2b", 0.75, 0.25, 0.5], ["P", "2c", 0.25, 0.25, 0.8994]], "relaxed_in": "r²SCAN", "starting_structure": "a guess, made by putting other elements into a known structure and scaling its cell"}, "values": {"band_gap_eV": 0.0, "band_gap_with_spin_orbit_eV": null}, "ground_state": {"method": "r²SCAN", "program": "dft", "energy_above_hull_meV_per_atom": 163, "band_gap_eV": 0.0, "band_gap_with_spin_orbit_eV": 0.0, "magnetic_order": "none"}, "notes_on_the_results": {"notes": ["HSE06 with spin–orbit coupling wasn't run, since so plain a metal would have no gap with it either.", "The remaining notes are on the crystal's structure and ground state.", "The crystal's relaxation moved far from the starting structure."]}, "run_times": {"this_property": ["HSE06 single point with band energies (10 atoms, 72 k-points, bands at 9 k-points): 24 s on 16 vCPUs (AMD EPYC)."]}}